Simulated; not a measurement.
{"formula": "SrSeF6", "space_group": "R-3m", "property": "dielectric response", "method": {"name": "r²SCAN perturbation theory, at 0 K", "program": "dft", "known_error": "In our tests against measurements, in r²SCAN, electronic permittivities of main-group and closed-shell compounds were typically 4% too high (65 crystals)."}, "notes": ["The indices and the reflectance, at normal incidence, hold well below the gap and above the vibrations, and the polarisability is by Clausius and Mossotti's relation. A single permittivity is a mean over directions, and the single index and the reflectance follow from the mean electronic permittivity. The principal indices are listed lowest first, and the birefringence is their spread.", "Tensors have x along a and y in the plane of a and b, and a Born tensor is that of the atom at its site's listed position, with a row for each direction of the field.", "The listed frequencies are harmonic, at Γ and transverse, with each degenerate set given once, and a negative one is imaginary. Stability away from Γ wasn't calculated.", "The remaining notes are on the crystal's structure and ground state.", "The gap of a halide in r²SCAN is typically 25 to 35% too narrow, by our tests."], "caution": "Some of these results are doubtful; see the notes after them.", "structure": {"cell": {"a": 7.254, "c": 7.093}, "sites": [["Sr", "3a", 0, 0, 0], ["Se", "3b", 0, 0, 0.5], ["F", "18h", 0.1203, 0.8797, 0.6714]], "relaxed_in": "r²SCAN", "starting_structure": "a calculated one from the Alexandria database"}, "values": {"static_permittivity": null, "electronic_permittivity": 2.74, "ionic_permittivity": null, "refractive_index": 1.65, "principal_refractive_indices": [1.63, 1.63, 1.704], "birefringence": 0.075, "reflectance_below_the_gap": 0.061, "electronic_polarisability_Å3_per_formula_unit": 9.44, "static_permittivity_tensor": null, "electronic_permittivity_tensor": [[2.66, 0, 0], [0, 2.66, 0], [0, 0, 2.9]], "born_charges_e": [{"site": "Sr", "mean": 2.75, "tensor": [[2.74, 0, 0], [0, 2.74, 0], [0, 0, 2.79]]}, {"site": "Se", "mean": 4.74, "tensor": [[4.35, 0, 0], [0, 4.35, 0], [0, 0, 5.51]]}, {"site": "F", "mean": -1.25, "tensor": [[-1.54, 0.62, -0.85], [0.62, -0.82, 0.49], [-0.82, 0.47, -1.38]]}], "infrared_active_frequencies_cm-1": [-147, -23, 94, 161, 225, 338, 362], "permittivity_that_each_adds": null, "other_optical_frequencies_cm-1": [-60, 132, 234, 240, 257, 423, 566], "highest_polar_longitudinal_frequency_cm-1": 542}, "ground_state": {"method": "r²SCAN", "program": "dft", "energy_above_hull_meV_per_atom": 93, "magnetic_order": "none"}, "notes_on_the_results": {"notes": ["The static permittivity is too unsure to count as a result. A vibration at Γ is imaginary, at 147i cm⁻¹, so in r²SCAN the crystal would distort, unless zero-point motion or heat holds it. The ions' response holds only at a minimum. Moving the atoms along the vibration at 147i cm⁻¹ would lower the space group to Cm or C2, or further, depending on how its components are combined. From the electrons and the real vibrations alone, the static permittivity would be 12.4 in the plane of a and b and 6.03 along c, with a mean of 10.3. That leaves out a polar vibration that came out imaginary or at zero, so a real crystal's value may be far higher for a field along that vibration's dipole.", "The lowest optical vibration's kinetic energy is 95% F, and the highest one's 100% F.", "The structure's symmetry forbids piezoelectricity.", "The remaining notes are on the crystal's structure and ground state.", "The crystal's relaxation began in space group C2/m with 8 atoms in the primitive cell, and ended within 0.03 Å of the higher symmetry of space group R-3m."]}, "run_times": {"this_property": ["r²SCAN DFPT Γ-point phonons, permittivity and Born charges with their ground state (8 atoms, 96 k-points, further k-points of its own for the field's response): 11 s on 16 vCPUs (AMD EPYC)."]}}